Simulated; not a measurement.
{"formula": "KCuZrTe2S", "space_group": "Cmcm", "property": "optical response and colour of a metal", "method": {"name": "r²SCAN+rVV10", "program": "dft", "known_error": "In our tests on 21 metals, its reflectance near 633 nm missed the measured one by 4 percentage points in the median, but by 19 to 28 in copper, TiN and AuAl₂, and in an earlier test by 38 in VN."}, "notes": ["The spectrum is that of independent particles, without local fields or spin–orbit coupling. The free electrons' damping isn't calculated, but taken as 0.1 eV. The transitions between bands are smeared by 0.1 eV, and their lifetimes, which would smooth peaks and dips, are left out.", "A reflectance is a flat surface's at normal incidence, and the colour is that of its mirror reflection in daylight. They and ε are means over polarisations. The film is free-standing and has that mean ε, and the sunlight is AM1.5G. The sphere is far smaller than the wavelength, and a value for a range is a mean over photon energy.", "The remaining notes are on the crystal's structure and ground state.", "r²SCAN+rVV10 puts Cu's and Ag's filled d levels too high, so such a compound's gap is typically 0.6 to 1.1 eV too narrow, and can close."], "caution": "Some of these results are doubtful; see the notes after them.", "values": {"unscreened_plasma_energy_of_free_electrons_eV": null, "polarisation_of_plasmon_and_onset": "none, as they are those of the mean ε", "lowest_plasmon_eV": null, "interband_onset_eV": null, "reflectance_percent": {"450 nm": 31, "550 nm": 39, "633 nm": 38, "650 nm": 37}, "permittivity_at_633_nm": {"ε1": 14, "ε2": 7.2}, "interband_ε2": {"0.5 eV": 12, "0.75 eV": 6.8, "1 eV": 3.5, "1.25 eV": 3.9, "1.5 eV": 3.6, "2 eV": 8.5, "3 eV": 4.4, "5 eV": 6.7}, "colour_CIELAB": {"L*": 68, "a*": -3, "b*": 9, "C*": 10}, "sunlight_absorbed_by_an_opaque_piece_percent": 66, "daylight_through_a_10_nm_film_percent": 35, "width_of_hyperbolic_range_eV": 0.0, "absorption_of_a_small_sphere_in_water_um2_per_um3": {"400 to 700 nm": 14, "700 to 1350 nm": 3.5}, "mean_interband_ε2_from_800_to_2500_nm": 5.2}, "structure": {"cell": {"a": 3.984, "b": 15.178, "c": 10.177}, "sites": [["K", "4c", 0, 0.2765, 0.25], ["Cu", "4c", 0, 0.528, 0.25], ["Zr", "4a", 0, 0, 0], ["Te", "8f", 0, 0.3653, 0.5528], ["S", "4c", 0, 0.9487, 0.25]], "relaxed_in": "r²SCAN+rVV10", "starting_structure": "a calculated one from the Open Quantum Materials Database"}, "ground_state": {"method": "r²SCAN+rVV10", "program": "dft", "energy_above_hull_meV_per_atom": 18, "magnetic_order": "none"}, "notes_on_the_results": {"notes": ["In this method it is a semimetal, whose few free carriers depend on how the Fermi level is smeared. Their plasma energy comes out about 0.4 eV (0.6 along a, 0.1 along b and 0.1 along c), which is too rough to count as a value, and the plasmon gets none either.", "Up to 8 eV, the mean ε₂ of the transitions between bands has local peaks of 14 at 2.2 eV and 8.0 at 4.5 eV. It is already over 1 at 0.3 eV, the lowest energy that is looked at, so no onset is given.", "At 633 nm, by axis, ε is 4.0 + 8.3i along a, 14 + 5.5i along b and 23 + 7.9i along c. Depending on the polarisation, it reflects 33% along a, 36% along b and 44% along c, a contrast of 11 points.", "Between 0.5 and 5 eV, a small sphere of it in water absorbs with its most prominent peak at 3.88 eV, where its cross-section for each volume is 25 μm² per μm³ and ε is 2.8 + 4.1i for the polarisation that absorbs most. By 5 eV that cross-section has risen further, to 42. The sphere's plasmon needs ε₁ near −3.5 and a small ε₂.", "From 6.50 eV to 7.97 eV, ε₁ is negative for one polarisation and positive for another, and that is the widest of several such stretches. But to count as hyperbolic it has to be larger in size than ε₂ in both, and no such range is 0.05 eV wide. Within that stretch it comes nearest at 7.36 eV, where ε is 0.92 + 5.1i along a, −2.0 + 5.2i along b and 0.21 + 5.1i along c."]}, "run_times": {"this_property": ["r²SCAN+rVV10 single point with independent-particle optics (12 atoms, 270 k-points, 173 bands, k·p interpolation between the k-points): 95 s on 16 vCPUs (Intel Xeon)."]}}